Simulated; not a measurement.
{"formula": "Ca2Ni3O8", "space_group": "C2/m", "property": "spin–orbit splittings at the band edges", "method": {"name": "r²SCAN with spin–orbit coupling", "program": "dft", "known_error": "In our tests on 11 semiconductors with no atom heavier than tellurium, r²SCAN's split-off energies were typically 5% under the measured ones (in Carrier and Wei, arXiv:cond-mat/0403409), while its gaps are usually too narrow, and its spin splittings have had only one test against measurement (Sakano et al., arXiv:1205.3005)."}, "notes": ["The bands, and so the gap, were made self-consistent with spin–orbit coupling, with no atom moved.", "The crystal has an inversion, which with time reversal keeps every level twofold, so no band's spins are split.", "Coordinates of k are in the reciprocal axes of the conventional cell.", "The remaining notes are on the crystal's structure and ground state.", "In a compound of low-spin Fe, Co or Ni without moments, the gap in r²SCAN+U can be too wide as well as too narrow."], "caution": "The crystal's structure or ground state is in some doubt; see the notes after the results.", "structure": {"cell": {"a": 10.896, "b": 5.728, "c": 4.876, "beta": 109.31}, "sites": [["Ca", "4i", 0.2768, 0, 0.8335], ["Ni", "2a", 0, 0, 0], ["Ni", "4h", 0, 0.2528, 0.5], ["O", "4i", 0.0944, 0, 0.3995], ["O", "4i", 0.3989, 0, 0.5385], ["O", "8j", 0.0987, 0.2231, 0.8891]], "relaxed_in": "r²SCAN+U (U = 2.4 eV on Ni)", "starting_structure": "a calculated one from the Materials Project"}, "values": {"r²SCAN_gap_without_the_coupling_eV": 1.03, "r²SCAN_gap_with_the_coupling_eV": 1.03, "valence_top_at": "near k = (1.06, 0, −0.26)", "conduction_bottom_at": "near k = (0.01, 0.44, −0.42)", "valence_spin_splitting_meV": 0, "valence_spin_splitting_coefficient_α_eV_Å": 0, "conduction_spin_splitting_meV": 0, "conduction_spin_splitting_coefficient_α_eV_Å": 0}, "ground_state": {"method": "r²SCAN+U", "program": "dft", "energy_above_hull_meV_per_atom": 29, "magnetic_order": "none"}, "notes_on_the_results": {"notes": ["Without the coupling, neither edge is a threefold level that lies clear of the other bands, so no split-off energy is given.", "The remaining notes are on the crystal's structure and ground state.", "Learned potentials relaxed some other structures of this formula and put them higher, and DFT didn't calculate them, so one may still be lower."]}, "run_times": {"this_property": ["r²SCAN single point, 2 runs (13 atoms): 7 s (72 k-points) and 15 s (300 k-points) on 4 vCPUs (AMD EPYC).", "r²SCAN single point with band energies (13 atoms, 72 k-points, bands at 116 k-points): 7 s on 16 vCPUs (AMD EPYC).", "r²SCAN single point with band energies, 2 runs (13 atoms, 72 k-points): 7 s (bands at 30 k-points) and 10 s (bands at 48 k-points) on 4 vCPUs (AMD EPYC).", "r²SCAN+SOC single point with band energies (13 atoms, 72 k-points, with a search for the band edges): 3.4 min on 16 vCPUs (AMD EPYC).", "Together these used 58 vCPU-minutes."]}}